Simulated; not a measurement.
{"formula": "PdPt6Sb2", "space_group": "Immm", "property": "relaxed structure and formation energy", "method": {"name": "r²SCAN", "program": "our DFT code", "known_error": "On compounds other than oxides and halides in our tests, it missed measured formation enthalpies by 0.06 eV per atom and volumes by 1.6% on average. Its competing phases and elements may have used any of our builds. Put on one zero, their energies agreed within 0.13 meV per atom in nine of ten, but about one magnetic run in fifty ended in another state."}, "notes": ["A learned potential took the relaxation's first steps, and DFT finished it. No distortion of lower symmetry was looked for, except any that an order of spins or orbitals brings, so the crystal may be unstable against one.", "The values with spin–orbit coupling rest on a further run, with no atom moved. All the others leave it out. In our tests on six compounds, our DFT code and VASP differed by 0.01 eV per atom on average in the coupling's effect on the formation energy.", "The hull is built from a list of measured and predicted phases of these elements, in the same method. Most of those were relaxed by a learned potential and then loosely by DFT, which in a few left the potential's cell as it was.", "In our tests the cohesive energies of 22 transition metals missed by 0.4 eV per atom on average, and a compound carries its elements' errors in proportion.", "The states at the Fermi level are averaged over about 0.1 eV.", "A label such as Pt1 counts that element's sites, in the structure's order.", "The formation energy is relative to fcc Pd (ferromagnetic in r²SCAN, unlike the real metal; the moments lower that metal by about 10 meV per Pd atom), fcc Pt and rhombohedral Sb.", "Our list of phases has no other structure of this formula, so none was compared."], "values": {"formation_energy_eV_per_atom": -0.144, "energy_above_hull_meV_per_atom": 115, "cohesive_energy_eV_per_atom": 4.95, "band_gap_eV": 0.0, "states_at_fermi_level_per_eV_per_atom": 0.56, "unenhanced_sommerfeld_coefficient_mJ_per_K2_per_mol_of_atoms": 1.31, "density_g_per_cm3": 16.11, "volume_Å3_per_atom": 17.42, "magnetic_order": "none", "formation_energy_with_spin_orbit_eV_per_atom": -0.104, "band_gap_with_spin_orbit_eV": 0.0, "states_at_fermi_level_with_spin_orbit_per_eV_per_atom": 0.59, "dimensions_of_bonding": 3, "is_polar": false, "nearest_neighbours_Å": {"Pt–Sb": 2.64, "Pd–Pt": 2.81}, "neighbours": {"Pd": "10 Pt (2 at 2.81 and 8 at 2.82 Å)", "Pt1": "4 Sb (2 at 2.72 and 2 at 2.95 Å), 1 Pd at 2.81 Å and 6 Pt (4 at 2.87 and 2 at 2.92 Å)", "Pt2": "2 Sb at 2.64 Å, 6 Pt at 2.70 to 2.97 Å and 2 Pd at 2.82 Å", "Sb": "8 Pt (4 at 2.64, 2 at 2.72 and 2 at 2.95 Å)"}, "shortest_distances_of_other_pairs_Å": {"Pd–Sb": 3.54}, "lowest_mixture_of_other_formulas": [{"formula": "Pt5Sb2", "space_group": "Cmcm", "share_of_atoms": 0.632, "formation_energy_eV_per_atom": -0.302, "structure_is_by_analogy": true}, {"formula": "Pt", "share_of_atoms": 0.215}, {"formula": "Pd8Sb3", "space_group": "R-3c", "share_of_atoms": 0.153, "formation_energy_eV_per_atom": -0.45, "structure_is_from": "the Materials Project"}], "energy_above_that_mixture_meV_per_atom": 115}, "structure": {"cell": {"a": 4.106, "b": 5.716, "c": 13.359}, "sites": [["Pd", "2a", 0, 0, 0], ["Pt", "4i", 0, 0, 0.2104], ["Pt", "8l", 0, 0.2595, 0.3988], ["Sb", "4j", 0.5, 0, 0.3435]], "relaxed_in": "r²SCAN", "before_relaxation": {"source": "a calculated one from the Alexandria database", "space_group": "Immm", "cell": {"a": 4.157, "b": 5.748, "c": 13.422}, "sites": [["Pd", "2a", 0, 0, 0], ["Pt", "4i", 0, 0, 0.2098], ["Pt", "8l", 0, 0.26, 0.3984], ["Sb", "4j", 0.5, 0, 0.3433]]}}, "notes_on_the_results": {"notes": ["No lower state came from starting with parallel spins."]}, "run_times": {"relaxation_and_ground_state": ["The learned potential PET-MAD, first guess at the structure, which DFT may not use (9 atoms): 13 s on 4 vCPUs (Intel Xeon).", "Our DFT code, r²SCAN single point, 5 runs (9 atoms): from 12 s (240 k-points, light settings) to 29 s (560 k-points) on 4 vCPUs (Intel Xeon), summing to 1.7 min.", "Our DFT code, r²SCAN relaxation (9 atoms, 240 k-points, 5 steps): 14 s on 16 vCPUs (Intel Xeon).", "Our DFT code, r²SCAN single point with band energies (9 atoms, 320 k-points, bands at 233 k-points): 19 s on 16 vCPUs (Intel Xeon).", "Our DFT code, r²SCAN single point with density of states (9 atoms, 135 k-points, 1,080-point k-mesh for the density of states): 17 s on 16 vCPUs (Intel Xeon).", "Our DFT code, r²SCAN+SOC single point with density of states (9 atoms, 135 k-points, 1,080-point k-mesh for the density of states): 40 s on 16 vCPUs (Intel Xeon).", "Together these used 32 vCPU-minutes."]}}